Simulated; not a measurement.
{"formula": "Cu2NiF5", "space_group": "Cmcm", "property": "lattice thermal conductivity", "of": {"temperature_K": 600}, "method": {"name": "the phonons' Boltzmann equation with three-phonon, four-phonon and isotope scattering but none by electrons or spins, and wave-like tunnelling between branches, on forces from r²SCAN+U", "program": "The DFT code, phono3py 4.13 and FourPhonon 1.3, with our own scripts for the force constants", "known_error": "In our tests near 300 K, some in PBEsol, crystals that were too anharmonic for this method or had imaginary modes came out at 0.3 to 4 times the measured value."}, "notes": ["The crystal is taken as perfectly ordered, and any mixing of its elements on one kind of site, as in a solid solution, would usually lower the conductivity, and greatly if their masses differ widely.", "An element's sites are numbered in the order in which the structure lists them.", "The supercells' electrons are smeared by 0.2 eV, which weakens any anomaly that comes from the Fermi surface.", "Wavevectors q are in the reciprocal axes of the conventional cell.", "The remaining notes are on the crystal's structure and ground state.", "r²SCAN+U can choose the wrong magnetic order, or give one to a crystal that really has none."], "caution": "Some of these results are doubtful; see the notes after them.", "values": {"conductivity_W_per_m_K": null}, "structure": {"cell": {"a": 3.989, "b": 10.284, "c": 9.996}, "sites": [["Cu", "8f", 0, 0.135, 0.0779], ["Ni", "4c", 0, 0.7948, 0.25], ["F", "4c", 0, 0.2514, 0.25], ["F", "8f", 0, 0.0735, 0.6104], ["F", "8f", 0, 0.3389, 0.5983]], "relaxed_in": "r²SCAN+U (U = 2.4 eV on Ni)", "starting_structure": "a calculated one from the Alexandria database"}, "ground_state": {"method": "r²SCAN+U", "program": "dft", "energy_above_hull_meV_per_atom": 122, "magnetic_order": "antiferromagnetic", "kind_of_order_is_decided_in_this_method": false}, "notes_on_the_results": {"notes": ["The conductivity isn't settled, since in displacements as large as thermal motion's at 600 K the cubic forces are 37.8% of the harmonic ones, and we trust force constants of the lattice at rest only up to 30%. The fitted force constants give no imaginary phonon.", "Its phonons' widths are on average 16.1% of their frequencies, counting none as over 100%, where we trust this perturbation theory only up to 8%. The solution itself came to 1.33 W/(m K), as a mean over directions. That and the figures below may be far off, and count as no values. In our tests, crystals that were too anharmonic mostly came out at 0.4 to 0.9 times their measured conductivities, but CuI at 4 times. The force constants were fitted to the forces in 86 randomly displaced supercells, without the long-range forces of Born charges, which need a gap.", "By direction, the solution came to 1.61 W/(m K) along a, 0.93 along b and 1.46 along c.", "The forces are those of the antiferromagnetic state that was calculated, at 0 K. Heat that the spins carry is left out, and so is their scattering of phonons. That scattering would lower the lattice's part, above all where the spins are disordered. In r²SCAN+U the crystal has no gap, or one of under 0.1 eV. Heat that electrons carry, which is most of a good metal's, is left out, and so is their scattering of phonons. In our test, InAs, InSb and black phosphorus, whose calculated gaps are under 0.1 eV, came within 13% of their measured conductivities. Cu, TiC and θ-TaN came within 15% of the lattice's part in published calculations that have that scattering, but W was 4 times as high. Al was about 2 to 3.5 times as high as published even without it. TiN, HfN, TaC and NbC, which were checked for their high values, were 4 to 9 times as high as published lattice parts.", "The heat capacity is 3.13 MJ/(m³ K). In displacements as large as classical thermal motion's, the cubic forces are 38% of the harmonic ones. The strongest bonds set that figure, which says little of a loosely held atom. Over all the modes, most of which carry little heat, the phonons' widths are on average 16.1% of their frequencies. Four-phonon collisions make 27% of the scattering of those that carry the heat.", "Half of the heat is carried by phonons below 51 cm⁻¹, and nine tenths below 168, in a spectrum that reaches 504. Half is carried by free paths of over 4.0 nm, in modes that hold 1.3% of the heat capacity. Half is carried by phonons that are faster than 1.9 km/s, and half by those that live longer than 1.4 ps. These medians follow whichever modes still carry the heat, so more scattering can raise them.", "By frequency, in steps of 25 cm⁻¹ from zero, the shares of the heat are 19, 28, 23, 9, 6, 3, 3, 3, 1 and 1%, with 5% above 250. By branch, counted from the lowest at each wavevector, the first 6 carry 25, 22, 12, 9, 3 and 3%, and the other 42 together 26%.", "These are the 8 modes with the largest shares of the heat on this mesh of 550 wavevectors, each with its number of equivalent wavevectors, its frequency, speed and lifetime, and their joint share: branch 1 at q = (0, 0, 1/5), ×2, 12 cm⁻¹, 1.8 km/s, 50 ps, 2.6%; branch 3 at q = (0, 1/5, 0), ×2, 28 cm⁻¹, 4.3 km/s, 7.9 ps, 2.3%; branch 1 at q = (1/11, 1/5, 1/5), ×8, 24 cm⁻¹, 2.0 km/s, 10 ps, 2.2%; branch 2 at q = (0, 1/5, 1/5), ×4, 21 cm⁻¹, 2.2 km/s, 16 ps, 2.2%; branch 1 at q = (0, 1/5, 1/5), ×4, 15 cm⁻¹, 1.6 km/s, 28 ps, 2.1%; branch 2 at q = (1/11, 0, 0), ×2, 14 cm⁻¹, 2.0 km/s, 26 ps, 1.9%; branch 3 at q = (0, 0, 1/5), ×2, 33 cm⁻¹, 4.7 km/s, 5.3 ps, 1.9%; branch 1 at q = (1/11, 0, 0), ×2, 11 cm⁻¹, 1.6 km/s, 37 ps, 1.7%. The modes nearest Γ also stand for the longer waves that the mesh misses, so their shares, and those of the lowest frequencies, depend on the mesh. The four-phonon rates are sampled at random, so the lifetime and share of a mode that is scattered mostly that way can be far off.", "It would be 25% higher without four-phonon scattering, the same with one isotope of each element, and the same by relaxation times, which treat every collision as resisting the flow. Tunnelling between modes gives 40% of it, or 0.54 W/(m K), which is left out of the shares of the heat above. Our own correction for the longest sound waves, which phono3py's mesh samples poorly, gives 6% of the conductivity. In grains of 100 nm, whose walls scatter every phonon, it is 1.25 W/(m K), or 94% as much. That includes 0.54 W/(m K) of tunnelling, which was calculated again with the walls' scattering added to the modes' widths. Of the heat in those grains, tunnelling aside, half is carried below 56 cm⁻¹ and nine tenths below 179, and the lowest three branches carry 55%. With tunnelling, the conductivity within such a grain is 1.54 W/(m K) along a, 0.85 along b and 1.35 along c. Tunnelling isn't calculated again for the mean values without four-phonon scattering and with one isotope of each element, but is held at 0.54 W/(m K).", "By the fitted force constants, the lowest optical mode at Γ is 47 cm⁻¹, with 59% of its kinetic energy on Cu and 41% on F (27% on F3 and 11% on F2); and the lowest mode of the waves that double the cell, at q = (0, 0, 1/2), is 30 cm⁻¹, moving the atoms mostly along a, with 48% of its kinetic energy on Cu, 31% on F (14% on F3 and 11% on F2) and 21% on Ni. Under 40 cm⁻¹ the fit can be off by tens of cm⁻¹, and can hide a weak instability. A mode can be low because its atoms are heavy, so these shares needn't show which atom is held most loosely.", "At 600 K its phonons are strongly damped. Heat then also shifts their frequencies, which is left out, and can change the value by a third or more.", "A separate calculation of its harmonic spectrum, by frozen waves, found no imaginary mode at its own wavevectors.", "The remaining notes are on the crystal's structure and ground state.", "The magnetic order is undecided, since the lowest states are too close to rank with confidence.", "The crystal comes out as a metal with its U, which suits insulators: a U favours moments, and an order of charges or orbitals that would open a gap can be missed."]}, "run_times": {"this_property": ["Drawing of randomly displaced supercells: 2 s on 4 vCPUs (AMD EPYC).", "r²SCAN+U single point, 90 runs (spin-polarised): from 1.9 min (64 atoms, 3×3×3 k-mesh) to 14 min (80 atoms, 56 k-points) on 16 vCPUs (Intel Xeon), summing to 6.4 h.", "phono3py and FourPhonon, phonon Boltzmann transport with three-phonon scattering and randomly sampled four-phonon processes, after a fit of force constants to given forces (16 atoms, 550 three-phonon q-points): 6.5 min on 16 vCPUs (AMD EPYC).", "Together these used 103 vCPU-hours."]}}